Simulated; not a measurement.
{"series": "Core levels after a step on amorphous SiO₂ with 4.1 OH per nm²: first MBr₄ binds at O–H and loses Br as HBr; and in this step the grafted group loses Br as HBr to another O–H", "what_changes": "the central atom M", "about": "These values are gathered from the members' own records, and the series may have further members that aren't given here. A pair of members is compared in the methods that have both. The methods disagree on it if two put it in opposite orders, each by more than any stated margin, and it's otherwise too close to tell if one is within that margin. Signs are counted likewise. A percentage is null where the mean size is within the margin. Agreement between methods doesn't show that they're right.", "quantities": [{"quantity": "Br 3d5/2 binding energy from the clean face's vacuum level, in eV", "methods_and_checks": ["Plane-wave PAW DFT in VASP 6.6.1, as the difference of total energies with and without a core hole, corrected on a surface for the hole's periodic images. Each functional takes the same structure, which r²SCAN+rVV10 in our DFT code relaxed, mostly from a learned potential's proposal. Each element's binding energies are tied to one measured line, so the functionals' agreement on their size shows little, and it's their changes between members that test them. The runs have a frozen core, and on our test molecules r²SCAN's 2p shifts of Al, Si, P and S were on average 6 to 7% larger than all-electron PySCF's, by up to 0.6 eV, and some metals' were off by as large a share or more. A small shift whose initial- and final-state parts nearly cancel can be off by a larger one. A member with unlike atoms of an element gives the sort that its note names. Unless the quantity names an element, that atom can be of another element from one member to the next, as the one that binds comes first. Outside metals each face has its own zero, its vacuum level, so a change of binding energy between faces includes that of their potentials, and spectra wouldn't show it as it stands. Members can differ in their site and coverage, and their own records have the known errors."], "members": [{"member": "Hf", "note": "3d5/2 of Br in Br2Hf, bonded to Hf; its sort is unchecked against measurements", "r²SCAN": 75.54, "HSE06": 75.59, "PBEsol": 75.52}, {"member": "Sn", "note": "3d5/2 of Br in Br2Sn, bonded to Sn; its sort is unchecked against measurements", "r²SCAN": 76.25, "HSE06": 76.3, "PBEsol": 76.21}, {"member": "Ti", "note": "3d5/2 of Br in Br2Ti, bonded to Ti; its sort is unchecked against measurements", "r²SCAN": 75.18, "HSE06": 75.25, "PBEsol": 75.16}], "agreement": {"margin": 0.1, "all methods": {"on_each_member's_sign": {"agree": 3, "disagree": 0}, "on_each_pair's_order": {"agree": 3, "disagree": 0}}, "HSE06 against r²SCAN": {"on_each_member's_sign": {"agree": 3, "disagree": 0}, "on_each_pair's_order": {"agree": 3, "disagree": 0}, "mean_difference": 0.0567, "mean_absolute_difference_as_percent_of_the_mean_size": 0.1, "mean_absolute_difference_in_changes_between_members_as_percent_of_their_mean_size": 1.9}, "PBEsol against r²SCAN": {"on_each_member's_sign": {"agree": 3, "disagree": 0}, "on_each_pair's_order": {"agree": 3, "disagree": 0}, "mean_difference": -0.0267, "mean_absolute_difference_as_percent_of_the_mean_size": 0.0, "mean_absolute_difference_in_changes_between_members_as_percent_of_their_mean_size": 1.9}}}, {"quantity": "shift from the substrate's own line, of a surface atom that the species has changed, in eV", "methods_and_checks": ["Plane-wave PAW DFT in VASP 6.6.1, as the difference of total energies with and without a core hole, corrected on a surface for the hole's periodic images. Each functional takes the same structure, which r²SCAN+rVV10 in our DFT code relaxed, mostly from a learned potential's proposal. Each element's binding energies are tied to one measured line, so the functionals' agreement on their size shows little, and it's their changes between members that test them. The runs have a frozen core, and on our test molecules r²SCAN's 2p shifts of Al, Si, P and S were on average 6 to 7% larger than all-electron PySCF's, by up to 0.6 eV, and some metals' were off by as large a share or more. A small shift whose initial- and final-state parts nearly cancel can be off by a larger one. A member with unlike atoms of an element gives the sort that its note names. Unless the quantity names an element, that atom can be of another element from one member to the next, as the one that binds comes first. Outside metals each face has its own zero, its vacuum level, so a change of binding energy between faces includes that of their potentials, and spectra wouldn't show it as it stands. Members can differ in their site and coverage, and their own records have the known errors."], "members": [{"member": "Hf", "note": "1s of surface O bonded to Si, and to Hf of the species; its sort is unchecked against measurements", "r²SCAN": -0.66, "HSE06": -0.63, "PBEsol": -0.6}, {"member": "Sn", "note": "1s of surface O bonded to Si, and to Sn of the species; its sort is unchecked against measurements", "r²SCAN": -0.54, "HSE06": -0.51, "PBEsol": -0.49}, {"member": "Ti", "note": "1s of surface O bonded to Si, and to Ti of the species; its sort is unchecked against measurements", "r²SCAN": -0.85, "HSE06": -0.81, "PBEsol": -0.81}], "agreement": {"margin": 0.1, "all methods": {"on_each_member's_sign": {"agree": 3, "disagree": 0}, "on_each_pair's_order": {"agree": 3, "disagree": 0}}, "HSE06 against r²SCAN": {"on_each_member's_sign": {"agree": 3, "disagree": 0}, "on_each_pair's_order": {"agree": 3, "disagree": 0}, "mean_difference": 0.0333, "mean_absolute_difference_as_percent_of_the_mean_size": 4.9, "mean_absolute_difference_in_changes_between_members_as_percent_of_their_mean_size": 3.2}, "PBEsol against r²SCAN": {"on_each_member's_sign": {"agree": 3, "disagree": 0}, "on_each_pair's_order": {"agree": 3, "disagree": 0}, "mean_difference": 0.05, "mean_absolute_difference_as_percent_of_the_mean_size": 7.3, "mean_absolute_difference_in_changes_between_members_as_percent_of_their_mean_size": 6.5}}}]}